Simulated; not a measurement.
{"film": "amorphous In–Ga–Zn oxide (In:Ga:Zn = 2:3:1)", "defect": "one N in place of an O", "series": "N atoms in place of O in amorphous In–Ga–Zn oxide (In:Ga:Zn = 2:3:1), from site to site", "method": "Plane-wave PAW DFT in our DFT code, at the one k-point (¼, ¼, ¼) and at the film's own fixed lattice. r²SCAN found the structures, with the middle of a smooth cutoff at 330 eV in the searches and then at 540 eV. HSE06, DD-PBE0 and HISS are single points at those structures, at 510 eV. DD-PBE0 has 1/ε∞ = 0.282 of exact exchange, by the film's calculated ε∞, and HISS is a double range-separated hybrid. An even number of electrons was relaxed without spin, and then tested for a lower magnetic state in r²SCAN, but not in the hybrids. \"HSE06, relaxed\" is no single point, but has each structure converged again in HSE06. At each charge DFT relaxed starting structures about the site. Where a first round of those gave a form of the wanted sort, with an even number of electrons, a learned potential proposed more. The lowest form of that sort was taken, which needn't be the lowest in the cell. Where hops were searched, it then settled, step by step, into any lower minimum that it reaches with its charge kept, either over less than 0.2 eV or, if that minimum is no hop away, by a way no higher than its lowest hop. The film wasn't annealed about it. At −1 it's the ion N³⁻ at the chosen O's site, or within 2.5 Å of it. At 0 that N has one hole, and at +1 it's bonded to a neighbouring O, wherever the two then lie. A lone N with two holes, or one that is bonded to several O, wasn't searched. A single hole counts as trapped if two atoms have at least 0.45 of its spin in r²SCAN, by Hirshfeld's moments. r²SCAN tends to spread a hole, and to distort the film too little about it. It may find none where a hybrid would, and the hybrids' single points may bind one too weakly. That, or a missed form, would make the correlation energy U too low. A formation energy has the Fermi level at the same method's conduction edge, counts N from ½N₂ and O from ½O₂ at rest, and has Kumagai and Oba's correction for a charge's images. A level (q/q′) is the Fermi level at which those charges' lowest forms tie. Unless they say otherwise, levels are counted from the same method's conduction edge in the perfect cell, with its atoms at rest, so a positive one is in the band. The valence edge is that cell's highest filled level, and a level under it means that the holes would rather be in the band. Two charges' forms may lie at different places, and what is calculated from both then includes the energy of that move. The edges are from a 2×2×2 mesh through Γ. Electrons that spread over more than a quarter of the atoms are the band's, and give no value. Atoms' charges and spins, lengths and harmonic wavenumbers are r²SCAN's, the last with all but the defect's own atoms held. A free energy adds the ideal gases, those atoms' modes and an O₂'s spin states, less the chosen O's three modes for each O of the film that those atoms include or replace, and no other change in the film's vibrations or edges. To see whether the glass itself had relaxed, each of r²SCAN's forms was undone and relaxed, which can miss a gain. A form one hop away wasn't, and may include one. It's the end of a hop that was recorded, and others may end lower. In, Ga and Zn count as bonded to O, F or N within 2.65, 2.35 and 2.5 Å, and to Cl within 0.35 more. Two anions are bonded within 2.1 Å, or 2.3 with Cl. A metal's count of O leaves out an added O₂. Its bond to O is broken or made if it passes that length by 0.15 Å on both sides. Coordinates are in Å from the middle of the defect's anions, or from the O that has most of a lone hole, as are a form's distances to the chosen site and to other forms. The film's change leaves out any atom that is added or taken out, with its bonds.", "film's_making": "The film is modelled by 8 cubic, periodic and stoichiometric cells of 174 atoms, with no surface and no hydrogen of their own. A learned potential cooled each from a melt, at 10 K/ps from 1,900 to 700 K, at no pressure. r²SCAN relaxed the cells to zero pressure, though a cube keeps a shear stress of about 1 GPa, and aged them: it put a vacancy (neutral, and +2) or a proton at each O, or a hydride beside each metal atom, relaxed, undid that and relaxed again, and kept any form that was over 0.04 eV lower with no O–O or metal–metal bond. A wider search can still find lower ones. A sputtered or ALD film isn't made so, and its structure may differ.", "known_errors": "At 30 sites of ten such defects in three compositions, r²SCAN's search was repeated with up to twice the starts and other random shakes. Of their 55 forms, 51 kept their energy within 0.05 eV. The other four differed by 0.3 to 0.5 eV (20 to 35% of r²SCAN's mean gap), two each way, so a search can miss a lower form. In cells four times as large, relaxed again in r²SCAN at the lower cutoff and with no new search, 55 formation energies moved by 0.13 eV, and 39 levels by 0.12 (root mean squares; both about 9% of that gap). Those of charged added O, of two holes and of two trapped electrons moved by up to 0.5. At the same structures, 16 r²SCAN levels differed in VASP by 0.04 eV, and 47 formation energies by 0.08 (root mean squares; 3 and 6% of that gap). From each method's conduction edge, 27 two-electron levels of added O, and of N, F or Cl in an O's place, lay on average 0.60 eV higher in r²SCAN than in the RPA with G₀W₀'s edge, and 0.42 higher in HSE06 (20 and 14% of G₀W₀'s gap). DD-PBE0's and HISS's differed from the RPA's by 2 and 4% of it (root mean squares).", "lab_check": "No energy or level of this defect in an amorphous film was compared with a measurement, so those and their trends with composition are unchecked. In crystals, the enthalpies of making Zn₃N₂, GaN and InN from their metals' oxides and N₂, with O₂ given off, were compared with measured ones, at 298 K and with r²SCAN's harmonic modes. HSE06's were 8% too low (0.39 eV for each N; a root mean square), which misses our bar of 0.2 eV, DD-PBE0's 8%, r²SCAN's 6% and HISS's 3%. HSE06's changes between metals were off by 22% of the measured changes, within our bar of 50%. In crystalline ZnO, the (0/−1) level's depth under the conduction edge was compared with a measured optical threshold. HSE06's was 45% too shallow (0.95 eV), which misses our bar of 0.3 eV, r²SCAN's 72%, DD-PBE0's 30% and HISS's 27%, though a threshold can overstate a level's depth. There HSE06 puts most of the neutral form's hole on N, as is observed. The level's change between oxides is unchecked. HSE06's gap of amorphous InGaZnO₄ is 21% under measured ones, and DD-PBE0's and HISS's are 8 to 9% over.", "cell": {"atoms": "In24 Ga36 Zn12 O102", "side_Å": 13.13, "film's_density_g/cm³": 5.81}, "site": "cell 6, site 103 (InGa2), an O that was chosen at random, apart from its cell's others", "that_O_in_the_perfect_film": {"its_metals_(and_how_many_O_each_has)": "Ga at 1.86 Å (4 O), In at 2.05 Å (5 O), Ga at 2.23 Å (5 O)", "Bader_charge_e": -1.3, "electron's_potential_energy_over_the_mean_at_O_eV": -0.2, "atoms_within_3.5_Å_of_it_xyz": "O 0.00 0.00 0.00; Ga 0.19 -1.83 0.28; In -0.84 0.48 -1.81; Ga 0.28 1.97 1.01; O -0.93 1.06 2.33; Zn -2.03 -0.52 1.84; O 2.05 -1.91 0.25; O 0.33 2.79 -0.65; O -1.11 -2.20 1.65; In 2.78 -0.18 1.21; O 1.81 1.54 2.01; O -0.43 -1.52 -2.79; O -2.18 2.07 -1.31; O -3.24 0.19 0.52; O 1.42 -1.01 2.81; O -0.57 -3.26 -0.59"}, "cell's_gap_eV": {"r²SCAN": 1.62, "HSE06": 2.73, "DD-PBE0": 3.75, "HISS": 3.71, "HSE06, relaxed": 2.79}, "calculated_static_permittivity_in_the_correction": 12.9, "charges": [{"charge": "+1", "starting_structures": "33, of which 1 shared their charge with a band, or had no bond to hold it", "it_is": "N bonded to an O", "bonds": ["O–N at 1.508 Å"], "its_anions": [{"atom": "O", "its_metals_(and_how_many_O_each_has)": "Ga at 1.86 Å (4 O), In at 2.32 Å (6 O), In at 2.65 Å (5 O)", "Bader_charge_e": -0.88}, {"atom": "N", "its_metals_(and_how_many_O_each_has)": "Ga at 1.88 Å (3 O), In at 2.07 Å (5 O), Zn at 2.17 Å (4 O)", "Bader_charge_e": -0.9}], "from_the_chosen_site_Å": 0.3, "film's_change": {"furthest_move": "O by 2.31 Å", "move_over_0.5_Å": "2 O", "bonds_broken": "1 In–O and 1 Ga–O", "bonds_made": "1 In–O and 1 Ga–O"}, "atoms_within_3.5_Å_xyz": "O 0.57 0.49 0.06; N -0.57 -0.49 -0.06; Ga 0.17 1.72 1.39; In -1.13 0.16 -1.94; Ga 0.00 -2.26 0.21; Zn -2.05 -0.70 1.52; In 2.44 -0.33 1.17; O -1.12 0.83 2.45; O 1.84 -2.15 0.21; O -1.97 1.95 -1.07; O 1.12 -1.21 2.75; O 1.73 1.40 2.37; O -1.39 -2.57 1.57", "its_own_atoms'_wavenumbers_cm⁻¹": [851, 710, 537, 492, 309, 287], "highest_filled_Kohn–Sham_level,_where_it's_over_the_valence_edge_and_lies_at_the_defect,_from_the_conduction_edge_eV": {"HSE06": -2.56, "DD-PBE0": -3.56, "HISS": -3.47, "HSE06, relaxed": -2.52}, "formation_energy_eV": {"r²SCAN": 5.04, "HSE06": 5.11, "DD-PBE0": 5.57, "HISS": 5.7, "HSE06, relaxed": 5.13}, "of_which_the_images'_correction_in_r²SCAN_eV": 0.1, "to_add_for_a_free_energy_eV": {"against": "1 bar of N₂ and 0.2 bar of O₂", "100 °C": -0.02}}, {"charge": "0", "starting_structures": "8, of which 1 shared their charge with a band, or had no bond to hold it", "its_anions": [{"atom": "N", "its_metals_(and_how_many_O_each_has)": "Ga at 1.93 Å (3 O), In at 2.11 Å (4 O), Ga at 2.13 Å (4 O)", "Bader_charge_e": -1.14, "spin": 0.8}], "atoms_with_at_least_0.1_of_the_hole's_spin": [{"atom": "N", "its_metals_(and_how_many_O_each_has)": "Ga at 1.93 Å (3 O), In at 2.11 Å (4 O), Ga at 2.13 Å (4 O)", "Bader_charge_e": -1.14, "spin": 0.8, "is_the_defect's_own_atom": true}], "from_the_chosen_site_Å": 0.1, "film's_change": {"furthest_move": "O by 0.31 Å", "bonds_broken": "1 In–O"}, "atoms_within_3.5_Å_xyz": "N 0.00 0.00 0.00; Ga 0.14 -1.90 0.30; In -0.97 0.39 -1.83; Ga 0.27 1.87 0.97; O -0.98 0.94 2.33; O 2.01 -1.97 0.26; O 0.28 2.81 -0.65; Zn -2.12 -0.62 1.87; In 2.76 -0.26 1.25; O -3.04 0.12 0.37; O -1.18 -2.29 1.65; O 1.78 1.47 2.03; O -0.51 -1.63 -2.82; O 1.38 -1.09 2.82; O -2.25 2.04 -1.43; O -0.60 -3.34 -0.58", "formation_energy_eV": {"r²SCAN": 4.45, "HSE06": 4.5, "DD-PBE0": 4.51, "HISS": 4.61, "HSE06, relaxed": 4.5}}, {"charge": "−1", "starting_structures": "25", "it_is": "a nitride ion", "its_anions": [{"atom": "N", "its_metals_(and_how_many_O_each_has)": "Ga at 1.89 Å (3 O), In at 2.06 Å (4 O), Ga at 2.09 Å (4 O), Zn at 2.17 Å (3 O)", "Bader_charge_e": -1.6}], "from_the_chosen_site_Å": 0.16, "film's_change": {"furthest_move": "Zn by 0.46 Å"}, "atoms_within_3.5_Å_xyz": "N 0.00 0.00 0.00; Ga 0.32 -1.86 0.12; In -0.72 0.47 -1.87; Ga 0.39 1.86 0.86; Zn -1.63 -0.42 1.38; O -0.81 1.05 2.35; O -1.04 -2.29 1.52; O 2.19 -1.97 0.11; O 0.41 2.82 -0.77; In 2.84 -0.22 1.07; O 1.94 1.51 1.92; O -3.19 0.16 0.42; O 1.51 -1.05 2.69; O -2.11 2.06 -1.44; O -0.33 -1.63 -2.92; O -0.39 -3.36 -0.70", "its_own_atoms'_wavenumbers_cm⁻¹": [682, 573, 327], "highest_filled_Kohn–Sham_level,_where_it's_over_the_valence_edge_and_lies_at_the_defect,_from_the_conduction_edge_eV": {"r²SCAN": -1.21, "HSE06": -2.17, "DD-PBE0": -3.16, "HISS": -3.0, "HSE06, relaxed": -2.23}, "formation_energy_eV": {"r²SCAN": 3.63, "HSE06": 3.37, "DD-PBE0": 2.96, "HISS": 3.18, "HSE06, relaxed": 3.33}, "of_which_the_images'_correction_in_r²SCAN_eV": 0.11, "to_add_for_a_free_energy_eV": {"against": "1 bar of N₂ and 0.2 bar of O₂", "100 °C": -0.05}}], "between_the_charges'_forms_in_r²SCAN_Å": {"+1 and 0": 0.2, "+1 and −1": 0.4, "0 and −1": 0.2}, "levels_from_the_conduction_edge_eV": {"(+1/−1)": {"r²SCAN": -0.7, "HSE06": -0.87, "DD-PBE0": -1.3, "HISS": -1.26, "HSE06, relaxed": -0.9}, "(+1/0)": {"r²SCAN": -0.59, "HSE06": -0.61, "DD-PBE0": -1.06, "HISS": -1.09, "HSE06, relaxed": -0.63}, "(0/−1)": {"r²SCAN": -0.82, "HSE06": -1.13, "DD-PBE0": -1.55, "HISS": -1.43, "HSE06, relaxed": -1.17}}, "those_levels_over_the_valence_edge_eV": {"(+1/−1)": {"r²SCAN": 0.92, "HSE06": 1.86, "DD-PBE0": 2.45, "HISS": 2.45, "HSE06, relaxed": 1.89}, "(+1/0)": {"r²SCAN": 1.03, "HSE06": 2.12, "DD-PBE0": 2.7, "HISS": 2.62, "HSE06, relaxed": 2.16}, "(0/−1)": {"r²SCAN": 0.8, "HSE06": 1.59, "DD-PBE0": 2.2, "HISS": 2.28, "HSE06, relaxed": 1.62}}, "correlation_energy_U,_the_second_electron's_level_less_the_first's_eV": {"r²SCAN": -0.23, "HSE06": -0.53, "DD-PBE0": -0.49, "HISS": -0.34, "HSE06, relaxed": -0.54}, "stablest_of_these_charges_at_the_conduction_edge,_before_any_hop": {"r²SCAN": "−1", "HSE06": "−1", "DD-PBE0": "−1", "HISS": "−1", "HSE06, relaxed": "−1"}, "those_methods_agree_on_it": true, "note_on_the_runs": "A run of rough relaxations has up to four, with the time of all and the steps of the longest.", "run_times": ["rough r²SCAN relaxations of a search, in our DFT code, 28 runs (174 atoms): 66 to 1,974 s each on 4 vCPUs (AMD EPYC, Intel Xeon).", "relaxations with a learned potential, and not DFT, 2 runs (174 atoms): 6 to 7 s each on one shared H100.", "r²SCAN relaxation and single point, in our DFT code, 5 runs (174 atoms): 164 to 370 s each on 8 vCPUs (AMD EPYC, Intel Xeon).", "single points in HSE06, DD-PBE0, HISS, with the search for lower states, in our DFT code, 4 runs (174 atoms): 48 to 87 s each on one H100.", "HSE06 relaxation and single point, in our DFT code, 4 runs (174 atoms): 25 to 46 s each on one H100.", "r²SCAN force constants by finite differences, in our DFT code, 3 runs (174 atoms): 257 to 860 s each on 8 vCPUs (AMD EPYC, Intel Xeon).", "the molecule N₂ in each method, with its modes, in our DFT code (2 atoms): 356 s on 8 vCPUs (Intel Xeon).", "the molecule O₂ in each method, in our DFT code (2 atoms): 42 s on one H200.", "single points in r²SCAN, HSE06, DD-PBE0, HISS, with the search for lower states, in our DFT code (174 atoms): 141 s on one H100.", "single points in HSE06, with the search for lower states, in our DFT code (174 atoms): 43 s on one H100."]}